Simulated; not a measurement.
{"formula": "CaPdNpSe3", "space_group": "P2_1/m", "property": "Bader charges", "method": {"name": "r²SCAN, with Bader's analysis of the density", "program": "our DFT code", "known_error": "In our tests on over 100 crystals, our DFT code's and VASP's mean charges of an element differed by 0.01 e in the median, and by about 0.3 e at most, in perchlorates, where our DFT code's match a calculation with all the electrons."}, "notes": ["Sites are numbered by element in the order of the structure's list, and are given only where an element's atoms differ by 0.05 e or more.", "A Bader charge is not an oxidation state: in a salt it's usually smaller, and in an alloy it also counts how the atoms share the space.", "Our own script averages the atoms' charges, and gives any maximum of the density on a bond between two like atoms of a non-metal or metalloid to those atoms.", "Electrons between the atoms, as in an electride, count as an atom's unless the density has a maximum there.", "The values leave out spin–orbit coupling.", "The remaining notes are on the crystal's structure and ground state.", "A partly filled 5f shell has several states in r²SCAN, and a calculation can end in one that is up to 0.1 eV per atom above the lowest, with another gap and another ranking of the magnetic orders. In our tests, r²SCAN's volumes for metals with moments on uranium, plutonium or americium ran from 6% too small to 15% too large.", "The ground state's moments on neptunium are the spins alone, without the orbital moments that spin–orbit coupling brings. The real moments on neptunium, and their order, may be quite different, and in many such metals they vanish.", "DFT can miss strong correlation in the 5f bands of neptunium, so the real states at the Fermi level may be quite different.", "r²SCAN can give a metal moments that are too large, or that the real one lacks, and can choose the wrong order."], "caution": "The crystal's structure or ground state is in some doubt; see the notes after the results.", "structure": {"cell": {"a": 8.361, "b": 4.075, "c": 9.096, "beta": 106.02}, "sites": [["Ca", "2e", 0.1945, 0.25, 0.222], ["Pd", "2e", 0.1034, 0.25, 0.5295], ["Np", "2e", 0.6905, 0.25, 0.183], ["Se", "2e", 0.0824, 0.25, 0.8593], ["Se", "2e", 0.5703, 0.25, 0.8464], ["Se", "2e", 0.7334, 0.25, 0.499]], "relaxed_in": "r²SCAN", "starting_structure": "a calculated one from the Alexandria database"}, "values": {"mean_charges_e": {"Ca": 1.52, "Pd": -0.14, "Np": 1.81, "Se": -1.06}, "charges_of_unlike_sites_e": {"Se1": -1.22, "Se2": -1.24, "Se3": -0.73}, "mean_basin_volumes_Å3": {"Ca": 14.2, "Pd": 19.6, "Np": 20.7, "Se": 31.5}}, "ground_state": {"method": "r²SCAN", "program": "our DFT code", "energy_above_hull_meV_per_atom": 83, "magnetic_order": "ferromagnetic", "kind_of_order_is_decided_in_this_method": false}, "notes_on_the_results": {"notes": ["The remaining notes are on the crystal's structure and ground state.", "The magnetic order is undecided, since a further order might lie lower by a rougher run, and the search that included it couldn't be completed.", "Spin–orbit coupling takes the ground state's density of states at the Fermi level from 0.24 to 0.50 per eV per atom. So large a change may come from a sharp peak, and is then unreliable."]}, "run_times": {"this_property": ["Our DFT code, r²SCAN single point with Bader charges (12 atoms, 300 k-points, spin-polarised): 2.6 min on 16 vCPUs (Intel Xeon)."]}}